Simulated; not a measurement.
{"formula": "GaS", "space_group": "R-3m", "property": "point defect", "of": {"defect": "interstitial H"}, "method": {"name": "r²SCAN+rVV10 supercell at one k-point, searched from several starting structures in PBEsol, corrected for its size, and set against HSE06's band edges", "program": "VASP 6.6.1, with our DFT code for the band edges and the permittivity, and pydefect 0.10.1 for the correction", "known_error": "Hydrogen's levels were 0.07 eV from measured ones on average in eight semiconductors; formation energies were 0.5 eV off for Schottky and Frenkel pairs, nearly all in halides, and a like calculation of neutral oxygen vacancies was 0.8 eV off."}, "notes": ["Charges from +1 to −1 were calculated, in a supercell of 48 atoms whose images lie 10.8 Å apart. There, at one mean-value k-point, away from Γ, VASP relaxed 13 defect structures with PBEsol, and then, with r²SCAN+rVV10, the best at each charge that the defect held. A relaxation stops, often at its first step in the second functional, once it is predicted to gain under 4 meV more in the first or 8 meV in the second, and that gain is counted. One that runs out of steps may have up to 50 meV left. The size correction (after Kumagai and Oba) uses a static permittivity of 5.4 to 9.5 by axis.", "H₂ is taken as no richer than at 1000 K and 1 bar, and all else is at 0 K. Steam and hydrogen's other gaseous compounds are counted only as solids at 0 K, so in a crystal that hydrogen reduces easily the true formation energy is higher.", "The remaining notes are on the crystal's structure and ground state.", "A real form can lie above another if it is made at high pressure or temperature. DFT can also misrank two forms, as r²SCAN puts rutile above anatase, and hcp Co above bcc.", "The gap in r²SCAN+rVV10 is typically 20 to 30% too narrow, by our tests."], "caution": "Some of these results are doubtful; see the notes after them.", "structure": {"cell": {"a": 3.588, "c": 23.256}, "sites": [["Ga", "6c", 0, 0, 0.0523], ["S", "6c", 0, 0, 0.2351]], "relaxed_in": "r²SCAN+rVV10", "starting_structure": "a calculated one from the Materials Project"}, "values": {"host_band_gap_eV": 2.42, "stable_charges": [1, -1], "transition_levels": [{"charges": "+1/-1", "above_valence_band_eV": 1.17, "below_conduction_band_eV": 1.25}], "formation_energy_with_fermi_level_at_valence_band_top_eV": {"+1": 0.71, "0": 2.47, "-1": 3.05}, "formation_energy_with_fermi_level_in_mid_gap_eV": 1.84, "growth_for_these_energies": {"favours_the_defect": "most", "chemical_potentials_from_elements_at_0_K_eV": {"H": -0.71}, "in_equilibrium_with": ["H₂ gas at 1000 K and 1 bar"]}}, "ground_state": {"method": "r²SCAN+rVV10", "program": "our DFT code", "energy_above_hull_meV_per_atom": 6, "magnetic_order": "none"}, "notes_on_the_results": {"notes": ["Aligned by the mean electrostatic potential, HSE06's valence-band top lies 0.29 eV below r²SCAN+rVV10's, and its conduction-band bottom 0.18 eV above r²SCAN+rVV10's, whose gap is 1.95 eV with the supercell's settings. Unless it is said below, a deep level stays put while those edges move, so its depth changes by that edge's shift.", "The level (+1/−1) takes more than one electron at once (negative U), and there the charge 0 lies 0.59 eV higher.", "At a charge of +1, it has 2 Ga at 1.68 Å. At a charge of −1, it has 3 Ga at 1.92 to 1.96 Å.", "Only the nearest neighbours are listed, so longer bonds may be left out. HSE06 often makes so wide a gap too narrow, by a few tenths of an eV or, in the widest, by over 2 eV, so levels may lie further from one edge or both than is given, and one just inside the true gap may be missed. The edges' error also passes into the formation energies of charged states, and of those with a shallow or localised carrier.", "The remaining notes are on the crystal's structure and ground state.", "The crystal lies 6 meV per atom above another structure of this formula, a measured one (COD 9008966) in space group P6_3/mmc."]}, "run_times": {"this_property": ["Our DFT code, r²SCAN single point, 2 runs (4 atoms): 3 s (100 k-points) and 9 s (512 k-points) on 4 vCPUs (Intel Xeon).", "Our DFT code, r²SCAN single point with band energies, 3 runs (4 atoms): from 3 s (100 k-points, bands at 25 k-points) to 5 s (100 k-points, bands at 94 k-points) on 4 vCPUs, summing to 11 s.", "Our DFT code, HSE06 single point with band energies (4 atoms, 100 k-points, bands at 2 k-points): 8 s on 16 vCPUs (AMD EPYC).", "Our DFT code, r²SCAN DFPT Γ-point phonons, permittivity and Born charges with their ground state (4 atoms, 242 k-points, 512-point k-mesh for the density and further k-points of its own for the field's response): 44 s on 4 vCPUs (Intel Xeon 6975P-C).", "pydefect, finite-size charge corrections, 13 runs: 2 s each on 4 vCPUs (AMD EPYC), summing to 26 s.", "Its runs, timed or not, include those on the perfect crystal, and any on an element, but not those behind its hull of competing phases."]}}